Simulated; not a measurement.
{"formula": "C6H8Na2O11S2", "space_group": "P-1", "property": "band gap under pressure", "method": {"name": "r²SCAN+rVV10, from cells of slightly less and more volume with the shape and atoms relaxed, at 0 K", "program": "dft", "known_error": "In our tests of r²SCAN on nine mostly stiff crystals without moments, the gap's dE/d ln V was on average 1.0 eV from the measured one and its dE/dP 7 meV per GPa, though a soft crystal's error per GPa can be many times that."}, "notes": ["The remaining notes are on the crystal's structure and ground state.", "The gap in r²SCAN+rVV10 is typically 20 to 30% too narrow, by our tests."], "caution": "Some of these results are doubtful; see the notes after them.", "values": {"gap_slope_with_pressure_meV_per_GPa": -21.1, "gap_slope_with_log_volume_eV": 0.54, "least_direct_gap_slope_with_log_volume_eV": 0.92, "hydrostatic_bulk_modulus_GPa": 25.4}, "structure": {"cell": {"a": 6.86, "b": 9.11, "c": 10.368, "alpha": 68.68, "beta": 78.43, "gamma": 68.11}, "sites": [["Na", "2i", 0.0826, 0.2823, 0.2283], ["Na", "2i", 0.2682, 0.5496, 0.328], ["H", "2i", 0.0833, 0.8047, 0.4655], ["H", "2i", 0.2221, 0.0187, 0.5242], ["H", "2i", 0.2025, 0.92, 0.2482], ["H", "2i", 0.2337, 0.1985, 0.4831], ["H", "2i", 0.2438, 0.676, 0.0518], ["H", "2i", 0.2604, 0.3967, 0.9246], ["H", "2i", 0.3279, 0.7421, 0.4644], ["H", "2i", 0.3786, 0.0555, 0.6589], ["C", "2i", 0.231, 0.0301, 0.0441], ["C", "2i", 0.2443, 0.1795, 0.9441], ["C", "2i", 0.2634, 0.8913, 0.0033], ["C", "2i", 0.2874, 0.1894, 0.804], ["C", "2i", 0.3325, 0.0493, 0.7659], ["C", "2i", 0.3202, 0.9014, 0.8634], ["O", "2i", 0.0395, 0.4849, 0.6852], ["O", "2i", 0.1735, 0.1313, 0.459], ["O", "2i", 0.179, 0.0311, 0.1766], ["O", "2i", 0.214, 0.7703, 0.4082], ["O", "2i", 0.2083, 0.3087, 0.9906], ["O", "2i", 0.2502, 0.6294, 0.9045], ["O", "2i", 0.2693, 0.8123, 0.6661], ["O", "2i", 0.2396, 0.752, 0.1014], ["O", "2i", 0.3216, 0.343, 0.5424], ["O", "2i", 0.399, 0.4527, 0.702], ["O", "2i", 0.409, 0.3488, 0.2126], ["S", "2i", 0.2614, 0.3815, 0.6735], ["S", "2i", 0.3637, 0.7359, 0.7997]], "relaxed_in": "r²SCAN+rVV10", "starting_structure": "a measured one from the Crystallography Open Database"}, "ground_state": {"method": "r²SCAN+rVV10", "program": "dft", "energy_above_hull_meV_per_atom": 132, "band_gap_eV": 3.5, "magnetic_order": "none"}, "notes_on_the_results": {"notes": ["With 2% less and more volume (steps of 0.02 in ln V), and the shape and atoms relaxed, the pressure changes by +0.52 and −0.49 GPa, which is a bulk modulus of 25.4 GPa. Each 1% of volume changes a by 0.33%, b by 0.22% and c by 0.32%, and the angles too.", "The r²SCAN+rVV10 gap changes by −9 meV when squeezed and by +13 meV when stretched, so dE/d ln V is 0.54 eV and dE/dP is −21.1 meV per GPa.", "The least direct gap changes by −18 meV when squeezed and by +19 meV when stretched, so its dE/d ln V is 0.92 eV and its dE/dP is −36.2 meV per GPa.", "A slope of under 1 eV in the volume is within the method's error, so even its sign is unsure."]}, "run_times": {"this_property": ["r²SCAN+rVV10 relaxation in a fixed cell, 11 runs (58 atoms, 80 k-points): from 70 s (4 steps) to 3.9 min (10 steps) on 16 vCPUs, summing to 25 min.", "r²SCAN+rVV10 single point with band energies, 3 runs (58 atoms): from 26 s (18 k-points, bands at 41 k-points) to 31 s (24 k-points, bands at 50 k-points) on 16 vCPUs (Intel Xeon), summing to 83 s.", "Together these used 6.9 vCPU-hours."]}}